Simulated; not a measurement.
{"formula": "K3VO2(SO4)2", "space_group": "P2_1", "property": "second-order optical susceptibility", "method": {"name": "r²SCAN perturbation theory to third order, for the electrons at low frequency with the ions held", "program": "The DFT code, with our own scripts for the figures over directions", "known_error": "In our tests on 17 crystals with gaps over 1.5 eV in r²SCAN, a main entry was typically 15% from the one measured with infrared light and at worst 3 times it, in NaNO₂, and small entries were far rougher."}, "notes": ["The response has local fields but no excitons, and keeps r²SCAN's own gap, which is about 3.9 eV on its k-mesh, though a mesh can miss the band edges.", "d is half of χ⁽²⁾, in Voigt's notation with x along a, y along b and z normal to both. Symmetry, and Kleinman's at low frequency, gives the entries that aren't listed, and all change sign in the inverted crystal.", "A powder's d is Kurtz and Perry's root mean square over orientations, which ignores phase matching. The largest d is a size, without its sign.", "The remaining notes are on the crystal's structure and ground state.", "In a chromate or an alkali metal's vanadate, the gap in r²SCAN can be too wide, as four were by 15 to 23% in our tests."], "structure": {"cell": {"a": 7.369, "b": 7.23, "c": 10.007, "beta": 104.27}, "sites": [["K", "2a", 0.0128, 0, 0.2333], ["K", "2a", 0.2856, 0.5651, 0.4508], ["K", "2a", 0.4157, 0.2628, 0.0901], ["V", "2a", 0.2497, -0.0112, 0.6462], ["S", "2a", 0.0525, 0.9662, 0.8452], ["S", "2a", 0.4642, 0.2995, 0.7537], ["O", "2a", 0.0572, 0.1334, 0.7586], ["O", "2a", 0.0788, 0.9517, 0.5121], ["O", "2a", 0.1198, 0.0033, 0.9912], ["O", "2a", 0.1294, 0.3751, 0.1923], ["O", "2a", 0.1938, 0.8403, 0.7964], ["O", "2a", 0.3268, 0.2379, 0.6162], ["O", "2a", 0.3611, 0.8499, 0.2794], ["O", "2a", 0.3783, 0.4535, 0.81], ["O", "2a", 0.4224, 0.8598, 0.6267], ["O", "2a", 0.4768, 0.1321, 0.8406]], "relaxed_in": "r²SCAN", "starting_structure": "a calculated one from the Materials Project"}, "values": {"powder_d_pm_per_V": 1.2, "largest_d_with_pump_and_harmonic_polarised_alike_pm_per_V": 2.44, "light_polarised_for_that_d": "along b", "d_pm_per_V": {"d22": 2.44, "d16": 0.5, "d14": 0.41, "d23": -0.06}, "refractive_indices_for_light_polarised": {"at θ = 11° from z and φ = 0° from x": 1.515, "along b": 1.516, "at θ = 79° from z and φ = 180° from x": 1.554}, "miller_ratio_pm_per_V": 0.502}, "ground_state": {"method": "r²SCAN", "program": "dft", "energy_above_hull_meV_per_atom": 7, "magnetic_order": "none"}, "notes_on_the_results": {"notes": ["Miller's ratio is the powder's d over the cube of the mean linear susceptibility. The run bounds its own numerical error at 0.01 pm/V in an entry of d."]}, "run_times": {"this_property": ["r²SCAN DFPT Raman tensors and χ⁽²⁾ with their ground state (32 atoms, 18 k-points, further k-points of its own for the field's response): 62 s on 16 vCPUs (AMD EPYC)."]}}